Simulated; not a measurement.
{"formula": "K2HgGeCl6", "space_group": "R3", "property": "relaxed structure and formation energy", "method": {"name": "r²SCAN+rVV10", "program": "dft"}, "notes": ["The values with spin–orbit coupling rest on a further run, with no atom moved. All the others leave it out.", "The hull is built from a list of measured and predicted phases of these elements, in the same method. Most of those were relaxed by a learned potential and then loosely by DFT, which in a few left the potential's cell as it was.", "A label such as K1 counts that element's sites, in the structure's order.", "Our list of phases has no other structure of this formula, so none was compared.", "The gap of a halide in r²SCAN+rVV10 is typically 25 to 35% too narrow, by our tests."], "values": {"formation_energy_eV_per_atom": -1.449, "energy_above_hull_meV_per_atom": 66, "cohesive_energy_eV_per_atom": 2.9, "band_gap_eV": 1.24, "gap_is_direct": false, "least_direct_gap_eV": 1.99, "density_g_per_cm3": 3.44, "volume_Å3_per_atom": 27.24, "magnetic_order": "none", "formation_energy_with_spin_orbit_eV_per_atom": -1.445, "band_gap_with_spin_orbit_eV": 1.23, "least_direct_gap_with_spin_orbit_eV": 1.98, "dimensions_of_bonding": 3, "is_polar": true, "nearest_neighbours_Å": {"Ge–Cl": 2.6, "Hg–Cl": 2.64, "K–Cl": 3.11}, "neighbours": {"K1": "9 Cl (3 at 3.11, 3 at 3.46 and 3 at 3.83 Å) [3 more Cl at 4.26 Å]", "K2": "9 Cl (3 at 3.12, 3 at 3.44 and 3 at 3.85 Å) [3 more Cl at 4.25 Å]", "Hg": "6 Cl (3 at 2.64 and 3 at 2.68 Å) [HgCl₆ octahedron, angles 87 to 95°]", "Ge": "6 Cl (3 at 2.60 and 3 at 2.63 Å) [GeCl₆ octahedron, angles 87 to 94°]", "Cl1": "1 Ge at 2.60 Å, 1 Hg at 2.68 Å (Ge–Cl–Hg 155°) and 3 K (1 at 3.12, 1 at 3.46 and 1 at 3.83 Å)", "Cl2": "1 Ge at 2.63 Å, 1 Hg at 2.64 Å (Ge–Cl–Hg 155°) and 3 K (1 at 3.11, 1 at 3.44 and 1 at 3.85 Å)"}, "lowest_mixture_of_other_formulas": [{"formula": "K2GeCl6", "space_group": "Fm-3m", "share_of_atoms": 0.45, "formation_energy_eV_per_atom": -1.672, "structure_is_by_analogy": true}, {"formula": "KGeCl3", "space_group": "P2_1/m", "share_of_atoms": 0.25, "formation_energy_eV_per_atom": -1.544, "structure_is_by_analogy": true}, {"formula": "HgCl", "space_group": "I4/mmm", "share_of_atoms": 0.2, "formation_energy_eV_per_atom": -0.738, "structure_is_from": "the Materials Project"}, {"formula": "KCl", "space_group": "Fm-3m", "share_of_atoms": 0.1, "formation_energy_eV_per_atom": -2.288, "structure_is_from": "the Materials Project"}], "energy_above_that_mixture_meV_per_atom": 66}, "structure": {"cell": {"a": 7.357, "c": 17.436}, "sites": [["K", "3a", 0, 0, 0], ["K", "3a", 0, 0, 0.5003], ["Hg", "3a", 0, 0, 0.2404], ["Ge", "3a", 0, 0, 0.7401], ["Cl", "9b", 0.0008, 0.5775, 0.4866], ["Cl", "9b", 0.092, 0.3403, 0.3206]], "relaxed_in": "r²SCAN+rVV10", "before_relaxation": {"source": "a calculated one from the Alexandria database", "space_group": "R3", "cell": {"a": 7.431, "c": 18.243}, "sites": [["K", "3a", 0, 0, 0], ["K", "3a", 0, 0, 0.5005], ["Hg", "3a", 0, 0, 0.2323], ["Ge", "3a", 0, 0, 0.7316], ["Cl", "9b", 0.0007, 0.5749, 0.4735], ["Cl", "9b", 0.0926, 0.343, 0.3077]]}}, "notes_on_the_results": {"notes": ["DFT reaches this structure both by itself and after a learned potential has taken the relaxation's first steps. No distortion of lower symmetry was looked for, except any that an order of spins or orbitals brings, so the crystal may be unstable against one.", "Through its 6 Cl, Hg shares corners with 6 Ge. Through its 6 Cl, Ge shares corners with 6 Hg. That count leaves out K.", "The formation energy is relative to bcc K, solid Hg, diamond Ge and Cl₂ molecules.", "No moments survive from a start with parallel spins.", "The band gap is indirect, from the zone-boundary point k = (0, 0.5, 1) to the zone-boundary point k = (0.5, 0, 0.5). The least direct gap lies at a point near k = (0.36, 0.16, 0.99). Here k is in the reciprocal axes of the conventional cell."], "on_the_method": {"known_error": "On compounds with a large volume per atom in our tests, it missed measured formation enthalpies by 0.06 eV per atom and volumes by 1.7% on average. Its competing phases and elements may have used any of our builds. Put on one zero, their energies agreed within 0.13 meV per atom in nine of ten, but about one magnetic run in fifty ended in another state."}}, "run_times": {"relaxation_and_ground_state": ["The learned potential PET-MAD, first guess at the structure, which DFT may not use (10 atoms): 10 s on 4 vCPUs (Intel Xeon).", "r²SCAN+rVV10 single point, 4 runs (10 atoms): from 11 s (3×3×3 k-mesh) to 28 s (162 k-points) on 4 vCPUs (Intel Xeon), summing to 80 s.", "r²SCAN+rVV10 relaxation (10 atoms, 50 k-points, 6 steps): 9 s on 16 vCPUs (Intel Xeon).", "r²SCAN+rVV10 relaxation (10 atoms, 3×3×3 k-mesh, 6 steps): 21 s on 4 vCPUs (Intel Xeon).", "r²SCAN+rVV10 single point with band energies, 3 runs (10 atoms, 50 k-points): from 20 s (bands at 15 k-points) to 28 s (bands at 33 k-points) on 4 vCPUs (Intel Xeon), summing to 73 s.", "r²SCAN+rVV10+SOC single point with band energies (10 atoms, 3×3×3 k-mesh, bands at 10 k-points): 9 s on 16 vCPUs (Intel Xeon).", "Together these used 17 vCPU-minutes."]}}